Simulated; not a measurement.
{"material": "amorphous SiO₂/largely crystalline HfO₂ with an oxide layer of 50% Ba and 50% Ta", "family": "dipole layers between amorphous silica and largely crystalline hafnia", "design": {"dopant": "Ta", "codopant": "Ba", "share": 50}, "added_cations_1e14_per_cm2": {"Ba": 3.63, "Ta": 3.63}, "method": "Learned potentials made this structure. NEP89 quenched the two films, and PET-MAD relaxed them, and then, with every mass set to 25 u, melted the middle of the stack at 5000 K, held it at 3200 K for 4.5 ps, cooled it to 1400 K in 9 ps and then to 100 K, and relaxed it. r²SCAN at 500 eV (PAW, Γ point, dipole correction) then relaxed it for up to 12 steps, towards 0.12 eV/Å. Atoms tagged 0 stayed where the potentials put them, and those tagged 2 moved as one body. The undoped stacks' and crystalline oxides' values were calculated beforehand in the DFT code, with the same PAW files. A threshold shift is the vacuum step of a blank, which is the same stack with a layer of HfO₂, less this stack's.", "check_against_measurements": "This method missed its check: for six elements, differences between mean shifts were 0.32 V off, where 0.25 was allowed and predicting no change gives 0.44. That supports a large change's direction, and not its size. The other quantities are unchecked. No measured shift was compared for Ba.", "limits": "There is no silicon channel, gate metal or fixed charge, and the layer was put at the interface by hand. The potentials have no explicit long-range electrostatics. PET-MAD's energies favour large dipoles more than r²SCAN's do, so it probably exaggerates differences between layers. The slab's free faces can set its gap. The melt's height is fixed by an assumed volume for each oxide, which the added thickness mostly repeats.", "note": "This is one small glass. Its step scatters from glass to glass by 0.6 to 1.2 V, depending on the layer, so only the mean of many is a prediction. A state's shares are as the DFT code divides it among the atoms, and another division would give other shares.", "zero_of_the_shifts": "The blank only adds HfO₂ to HfO₂, which should shift nothing, yet its vacuum step lies 0.26 ± 0.05 V from that of the stack with no layer, for an unknown cause. So the zero of these shifts is unsure by about that much, and those from the blank were mostly more negative than the measured ones.", "threshold_shift_of_all_cells_V": {"mean": -0.731, "standard_error": 0.082, "cells": 128, "mean_from_the_stack_with_no_layer": -0.466}, "r2SCAN": {"vacuum_step_hafnia_less_silica_eV": 0.3, "slab_gap_eV": 3.515, "highest_filled_state_shares": {"O": 0.96, "Si": 0.0, "Hf": 0.03, "Ba": 0.0, "Ta": 0.0}, "lowest_empty_state_shares": {"O": 0.36, "Si": 0.01, "Hf": 0.06, "Ba": 0.02, "Ta": 0.55}, "threshold_shift_V": -1.391, "largest_force_left_eV_per_angstrom": 0.087, "dopants": {"Ba": {"effective_coordination_number": 5.21, "oxygen_bond_angstrom": 2.724, "share_of_its_oxygens_on_Si": 0.55, "share_of_its_oxygens_on_Hf": 0.41}, "Ta": {"effective_coordination_number": 4.65, "oxygen_bond_angstrom": 1.908, "share_of_its_oxygens_on_Si": 0.18, "share_of_its_oxygens_on_Hf": 0.59}}, "Si_O_Si_bridges": 45, "oxygens_on_one_Si": 7, "O_O_bonds": 0}, "structure_from_the_learned_potentials": {"cell_angstrom": [10.5, 10.5, 30.0], "elements": "O O O Si O O Si Si O O O O O O Si O O Si Si O O O Si O O Si Si Si Si O O O Si Si O O O O O O O O O Si O Si O O O O O O Si Si Si O Si O Si O Si O O Si O Si Si O O O O O O O Hf Hf O O O Hf O O O Hf O Hf Hf O O O O Hf O Hf O O Hf O Hf O Hf O O Hf O Hf O O O O O O Hf O O O O Hf Hf Hf O O O O O Hf O Hf O O O Hf Hf Hf O O Hf O Hf O O O O O O Ba O O O Ba O Ta Ta O Ta O Ba O O O O O O O Ta Ba", "tags": "0101010001001100011110011111000000101000011100110011001110000000111100112121111221111222211111112111122221221222211122112221111212112112212211211111111111111111111111", "positions_angstrom": [[1.491, 1.993, 9.02], [1.996, 4.38, 10.385], [9.067, 2.102, 5.515], [4.646, 9.52, 13.035], [9.126, 8.83, 7.672], [1.866, 6.121, 12.213], [10.117, 4.784, 8.396], [3.852, 3.66, 6.684], [1.049, 8.034, 7.739], [5.454, 8.462, 10.013], [8.272, 7.332, 5.672], [5.706, 0.946, 8.242], [7.217, 2.108, 10.004], [0.189, 10.224, 9.098], [5.2, 6.271, 7.298], [8.322, 10.027, 5.477], [3.523, 3.583, 8.244], [0.877, 0.832, 9.996], [0.688, 5.147, 11.309], [0.381, 3.952, 12.416], [7.836, 7.714, 11.134], [2.605, 4.09, 5.771], [10.39, 8.672, 8.675], [2.174, 0.194, 10.753], [9.702, 8.843, 12.665], [0.553, 2.335, 12.55], [6.727, 8.867, 10.889], [9.239, 9.159, 14.259], [1.323, 4.971, 6.146], [8.034, 4.657, 5.868], [4.728, 7.453, 6.292], [4.507, 6.543, 8.746], [7.152, 0.854, 8.993], [3.943, 8.838, 6.588], [3.008, 7.618, 10.499], [4.949, 4.838, 6.594], [9.982, 6.245, 12.003], [9.481, 3.463, 7.692], [6.614, 1.457, 5.796], [8.233, 0.871, 7.774], [0.058, 4.29, 5.406], [7.392, 10.078, 10.033], [8.943, 5.033, 15.827], [4.08, 7.966, 9.377], [1.112, 4.947, 7.774], [1.286, 8.006, 6.126], [10.477, 1.546, 11.188], [3.658, 2.373, 10.495], [4.82, 10.1, 6.161], [6.773, 6.34, 7.559], [6.66, 6.485, 13.727], [10.2, 7.933, 10.085], [9.26, 3.594, 6.075], [5.319, 1.043, 6.651], [2.557, 3.159, 9.5], [4.492, 5.901, 12.165], [3.099, 1.254, 11.568], [9.29, 6.03, 7.757], [9.034, 8.709, 6.048], [0.013, 8.662, 5.398], [8.076, 6.075, 6.675], [2.578, 8.879, 5.738], [1.52, 6.485, 5.649], [8.101, 0.973, 6.151], [10.135, 4.862, 9.988], [3.246, 6.935, 11.966], [9.445, 7.68, 11.518], [3.616, 8.26, 12.894], [3.565, 8.89, 8.167], [4.25, 2.17, 6.255], [6.113, 9.273, 12.346], [10.191, 1.932, 13.829], [6.94, 5.219, 23.895], [5.108, 3.257, 20.535], [4.228, 5.456, 23.995], [1.693, 6.905, 19.32], [5.521, 3.678, 17.637], [7.86, 3.728, 20.909], [0.506, 8.517, 18.597], [4.344, 1.554, 24.035], [8.252, 0.105, 24.037], [8.424, 7.254, 19.671], [2.179, 3.674, 20.526], [9.267, 5.238, 20.227], [3.81, 5.164, 14.909], [7.009, 7.147, 23.209], [1.446, 3.412, 22.426], [5.306, 7.169, 24.428], [0.025, 3.337, 24.014], [7.191, 2.097, 18.55], [5.12, 0.725, 17.248], [3.75, 3.895, 16.648], [2.798, 9.908, 16.917], [0.182, 1.306, 15.845], [0.248, 7.095, 20.814], [6.054, 8.544, 18.908], [9.602, 8.927, 23.83], [0.936, 10.084, 20.595], [3.93, 4.864, 20.264], [8.895, 10.425, 19.333], [7.512, 3.618, 17.098], [8.068, 7.905, 24.602], [8.355, 6.029, 22.064], [9.218, 4.956, 23.589], [5.735, 1.803, 22.602], [5.066, 1.887, 19.036], [2.758, 1.963, 22.953], [4.938, 5.244, 22.18], [3.427, 9.396, 21.884], [2.374, 4.869, 23.432], [3.022, 10.346, 24.194], [8.527, 8.86, 22.12], [6.43, 3.725, 22.447], [2.684, 6.346, 21.039], [1.624, 3.862, 16.578], [3.074, 8.429, 19.196], [10.301, 6.616, 24.075], [4.217, 8.783, 23.664], [4.615, 9.347, 20.217], [9.783, 8.908, 20.287], [4.675, 3.504, 24.509], [5.536, 10.364, 24.155], [8.063, 3.144, 23.493], [7.925, 5.068, 18.433], [10.251, 9.92, 15.295], [1.326, 3.5, 18.582], [8.316, 1.152, 21.743], [9.429, 1.648, 23.372], [2.976, 5.37, 18.489], [0.25, 0.199, 23.982], [0.362, 5.39, 18.829], [8.595, 1.872, 19.928], [6.872, 10.464, 22.529], [1.854, 10.144, 18.654], [3.548, 0.449, 19.57], [2.921, 7.197, 23.89], [1.731, 0.067, 22.461], [9.968, 3.208, 19.472], [1.337, 6.674, 22.683], [5.842, 8.618, 22.262], [0.386, 1.723, 21.923], [0.022, 4.858, 21.946], [0.879, 8.643, 22.798], [0.834, 1.33, 17.84], [5.896, 3.616, 12.797], [7.611, 1.452, 12.765], [6.511, 4.631, 15.406], [5.97, 0.349, 20.446], [8.806, 2.177, 16.372], [5.839, 4.165, 10.249], [3.271, 2.701, 18.28], [7.748, 6.328, 15.316], [3.778, 0.597, 15.844], [4.716, 9.962, 14.581], [5.36, 5.051, 13.812], [2.052, 1.176, 15.228], [7.462, 10.198, 17.077], [6.952, 7.164, 16.783], [4.262, 2.445, 15.447], [5.543, 6.025, 19.71], [2.151, 2.04, 12.605], [7.881, 9.976, 14.335], [9.115, 7.593, 14.842], [4.262, 0.416, 12.258], [6.84, 6.854, 18.747], [0.842, 5.531, 14.804]]}, "structure_after_r2SCAN": {"cell_angstrom": [10.5, 10.5, 30.0], "elements": "O O O Si O O Si Si O O O O O O Si O O Si Si O O O Si O O Si Si Si Si O O O Si Si O O O O O O O O O Si O Si O O O O O O Si Si Si O Si O Si O Si O O Si O Si Si O O O O O O O Hf Hf O O O Hf O O O Hf O Hf Hf O O O O Hf O Hf O O Hf O Hf O Hf O O Hf O Hf O O O O O O Hf O O O O Hf Hf Hf O O O O O Hf O Hf O O O Hf Hf Hf O O Hf O Hf O O O O O O Ba O O O Ba O Ta Ta O Ta O Ba O O O O O O O Ta Ba", "tags": "0101010001001100011110011111000000101000011100110011001110000000111100112121111221111222211111112111122221221222211122112221111212112112212211211111111111111111111111", "positions_angstrom": [[1.491, 1.993, 9.02], [2.006, 4.342, 10.388], [9.067, 2.102, 5.515], [4.704, 9.368, 12.901], [9.126, 8.83, 7.672], [1.796, 6.082, 12.197], [10.117, 4.784, 8.396], [3.852, 3.66, 6.684], [1.049, 8.034, 7.739], [5.415, 8.465, 9.981], [8.272, 7.332, 5.672], [5.706, 0.946, 8.242], [7.239, 2.078, 10.015], [0.179, 10.216, 9.073], [5.2, 6.271, 7.298], [8.322, 10.027, 5.477], [3.523, 3.583, 8.244], [0.894, 0.806, 9.968], [0.665, 5.083, 11.313], [0.376, 3.876, 12.4], [7.848, 7.639, 10.977], [2.605, 4.09, 5.771], [10.39, 8.672, 8.675], [2.192, 0.142, 10.693], [9.737, 8.75, 12.533], [0.582, 2.265, 12.49], [6.755, 8.812, 10.784], [9.254, 9.001, 14.116], [1.323, 4.971, 6.146], [8.034, 4.657, 5.868], [4.728, 7.453, 6.292], [4.507, 6.543, 8.746], [7.152, 0.854, 8.993], [3.943, 8.838, 6.588], [2.95, 7.515, 10.438], [4.949, 4.838, 6.594], [9.909, 6.141, 11.939], [9.481, 3.463, 7.692], [6.614, 1.457, 5.796], [8.233, 0.871, 7.774], [0.058, 4.29, 5.406], [7.406, 10.022, 9.932], [9.018, 4.701, 15.376], [4.043, 7.947, 9.374], [1.112, 4.947, 7.774], [1.286, 8.006, 6.126], [10.484, 1.503, 11.137], [3.686, 2.302, 10.445], [4.82, 10.1, 6.161], [6.773, 6.34, 7.559], [6.634, 6.095, 13.458], [10.239, 7.853, 10.031], [9.26, 3.594, 6.075], [5.319, 1.043, 6.651], [2.571, 3.128, 9.508], [4.394, 5.694, 12.066], [3.138, 1.176, 11.525], [9.29, 6.03, 7.757], [9.034, 8.709, 6.048], [0.013, 8.662, 5.398], [8.076, 6.075, 6.675], [2.578, 8.879, 5.738], [1.52, 6.485, 5.649], [8.101, 0.973, 6.151], [10.144, 4.787, 9.973], [3.216, 6.799, 11.893], [9.438, 7.585, 11.429], [3.677, 8.117, 12.761], [3.565, 8.89, 8.167], [4.25, 2.17, 6.255], [6.18, 9.184, 12.248], [10.233, 1.795, 13.739], [6.933, 4.612, 23.57], [5.1, 2.696, 20.249], [4.221, 4.849, 23.67], [1.666, 6.324, 19.014], [5.458, 3.254, 17.422], [7.85, 3.144, 20.59], [0.497, 7.917, 18.255], [4.338, 0.946, 23.71], [8.245, -0.503, 23.712], [8.423, 6.724, 19.359], [2.214, 3.097, 20.205], [9.262, 4.677, 19.927], [3.74, 4.809, 14.812], [7.002, 6.539, 22.884], [1.439, 2.805, 22.101], [5.299, 6.562, 24.103], [0.019, 2.729, 23.689], [7.156, 1.585, 18.285], [5.16, 0.251, 17.033], [3.715, 3.413, 16.458], [2.818, 9.41, 16.639], [0.279, 1.133, 15.683], [0.226, 6.503, 20.488], [6.059, 8.034, 18.595], [9.595, 8.319, 23.505], [0.933, 9.462, 20.275], [3.967, 4.316, 19.957], [8.902, 9.867, 19.018], [7.422, 3.143, 16.863], [8.062, 7.297, 24.277], [8.348, 5.422, 21.739], [9.211, 4.348, 23.264], [5.728, 1.195, 22.277], [5.034, 1.272, 18.817], [2.752, 1.355, 22.628], [4.931, 4.636, 21.855], [3.4, 8.761, 21.562], [2.367, 4.261, 23.107], [3.016, 9.738, 23.869], [8.52, 8.252, 21.795], [6.423, 3.117, 22.122], [2.679, 5.757, 20.708], [1.465, 3.154, 16.27], [3.067, 7.833, 18.856], [10.294, 6.008, 23.75], [4.21, 8.176, 23.339], [4.578, 8.739, 19.911], [9.761, 8.335, 19.976], [4.668, 2.896, 24.184], [5.529, 9.756, 23.83], [8.056, 2.536, 23.168], [7.93, 4.558, 18.136], [10.267, 9.715, 15.154], [1.301, 2.904, 18.344], [8.302, 0.552, 21.415], [9.422, 1.041, 23.046], [2.955, 4.768, 18.128], [0.243, -0.409, 23.657], [0.359, 4.825, 18.483], [8.596, 1.318, 19.628], [6.865, 9.856, 22.204], [1.83, 9.554, 18.342], [3.505, -0.148, 19.306], [2.914, 6.589, 23.565], [1.724, -0.541, 22.136], [9.964, 2.674, 19.221], [1.331, 6.066, 22.358], [5.836, 8.01, 21.936], [0.373, 1.122, 21.583], [0.029, 4.261, 21.619], [0.873, 8.035, 22.473], [0.816, 0.824, 17.672], [5.703, 3.313, 12.606], [7.64, 1.425, 12.832], [6.51, 4.253, 15.162], [5.925, -0.237, 20.127], [8.784, 1.833, 16.132], [5.816, 4.111, 10.199], [3.245, 2.055, 17.918], [7.803, 5.986, 14.983], [3.784, 0.217, 15.667], [4.834, 9.666, 14.461], [5.274, 4.716, 13.689], [2.092, 0.716, 14.955], [7.469, 9.718, 16.807], [6.974, 6.688, 16.502], [4.324, 2.043, 15.191], [5.513, 5.524, 19.382], [2.185, 2.003, 12.525], [7.906, 9.836, 14.16], [9.028, 7.424, 14.644], [4.273, 0.288, 12.197], [6.837, 6.356, 18.436], [0.934, 5.309, 14.87]]}, "run_times": ["melt and quench of 2 cells with the learned potential PET-MAD, 64 runs (166 atoms): 1,967 to 9,373 s each on 4 vCPUs (AMD EPYC, Intel Xeon).", "r²SCAN relaxation, 128 runs (166 atoms): 128 to 1,095 s each on 16 vCPUs (AMD EPYC, Intel Xeon).", "HSE06 single point, 4 runs (166 atoms): 546 to 1,048 s each on 16 vCPUs (AMD EPYC, Intel Xeon)."]}